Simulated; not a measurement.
{"formula": "RbAu(SO4)2", "space_group": "P-1", "property": "Seebeck coefficient against doping and temperature", "of": {"carriers": "electrons"}, "method": {"name": "Boltzmann equation at a constant relaxation time, on HSE06's bands with spin–orbit coupling, as our own script fitted them to its levels and r²SCAN's", "program": "The DFT code and BoltzTraP2 26.3.1", "known_error": "In our only tests with gaps over 1 eV in r²SCAN, on three oxides and TiCoSb, whose gaps reach 2.2 eV, it fell short of all 14 measured coefficients, typically by a third. Our checks add no k-points between the lines that a note describes, so a value can occasionally be off by several times what they show, above all where many bands cross near an edge, as in a supercell."}, "notes": ["Each mass is that of one parabolic band with as many electrons and the same conductivity or Seebeck coefficient.", "While one sign of carrier conducts, the coefficient depends on how the relaxation time changes with energy, and not on its length. The second set of values has scattering in proportion to the density of states, which in doped crystals missed measurements by more, nearly always falling short, and sometimes had the wrong sign.", "Doping only moves the Fermi level in the static crystal's bands, which is crude at 10²¹ per cm³. Phonon drag and polarons are left out, and whether the crystal can be so doped or so heated isn't calculated.", "The remaining notes are on the crystal's structure and ground state.", "In our tests on compounds of Rh, Ir, Pd, Pt or Au with oxygen or a halogen, the gap in r²SCAN was typically 30 to 50% narrower than HSE06's, which may itself be too wide."], "caution": "Some of these results are doubtful; see the notes after them.", "structure": {"cell": {"a": 4.221, "b": 5.041, "c": 8.89, "alpha": 78.09, "beta": 89.04, "gamma": 74.19}, "sites": [["Rb", "1a", 0, 0, 0], ["Au", "1g", 0, 0.5, 0.5], ["S", "2i", 0.456, 0.614, 0.7363], ["O", "2i", 0.2162, 0.7369, 0.5951], ["O", "2i", 0.2474, 0.6015, 0.313], ["O", "2i", 0.3226, 0.4498, 0.8604], ["O", "2i", 0.4558, 0.1469, 0.2309]], "relaxed_in": "r²SCAN", "starting_structure": "a measured one from the Crystallography Open Database"}, "values": {"net_doping_per_cm3": [1e+18, 1e+19, 1e+20, 1e+21], "seebeck_coefficient_microvolt_per_K": {"300 K": [-797, -598, -400, -199], "600 K": [-811, -612, -413, -209], "900 K": [-811, -613, -414, -208]}, "seebeck_coefficient_with_scattering_by_density_of_states_microvolt_per_K": {"300 K": [-812, -614, -416, -221], "600 K": [-824, -626, -427, -223], "900 K": [-820, -621, -422, -217]}, "seebeck_coefficient_by_axis_microvolt_per_K": {"best conducting": {"300 K": [-809, -610, -412, -213], "600 K": [-820, -621, -422, -218], "900 K": [-817, -618, -420, -214]}, "second": {"300 K": [-770, -571, -372, -164], "600 K": [-780, -581, -382, -176], "900 K": [-786, -587, -388, -182]}, "third": {"300 K": [-757, -559, -360, -157], "600 K": [-786, -587, -388, -184], "900 K": [-795, -597, -398, -193]}}, "conductivity_over_relaxation_time_1e18_per_ohm_m_s": {"300 K": [0.0014, 0.014, 0.14, 1.3], "600 K": [0.00093, 0.0093, 0.093, 0.87], "900 K": [0.00069, 0.0069, 0.069, 0.64]}, "conductivity_over_relaxation_time_by_axis_1e18_per_ohm_m_s": {"best conducting": {"300 K": [0.003, 0.03, 0.3, 2.8], "600 K": [0.0022, 0.022, 0.22, 2.1], "900 K": [0.0017, 0.017, 0.17, 1.6]}, "second": {"300 K": [0.0011, 0.011, 0.1, 0.91], "600 K": [0.00054, 0.0054, 0.054, 0.48], "900 K": [0.00035, 0.0035, 0.035, 0.31]}, "third": {"300 K": [0.00018, 0.0018, 0.018, 0.15], "600 K": [9.2e-05, 0.00092, 0.0091, 0.081], "900 K": [6.2e-05, 0.00062, 0.0061, 0.055]}}, "fermi_level_above_the_conduction_band_bottom_eV": {"300 K": [-0.2, -0.14, -0.08, -0.01], "600 K": [-0.43, -0.31, -0.19, -0.06], "900 K": [-0.67, -0.49, -0.31, -0.12]}, "conductivity_mass_in_electron_masses": {"300 K": [20, 20, 20, 22], "600 K": [30, 30, 30, 32], "900 K": [41, 41, 41, 44]}, "seebeck_mass_in_electron_masses": {"300 K": [10, 10, 10, 9.5], "600 K": [5.8, 5.8, 5.8, 5.2], "900 K": [3.9, 3.9, 3.9, 3.4]}, "highest_power_factor_over_relaxation_time_1e10_W_per_m_K2_s": {"300 K": 5.1, "600 K": 3.8, "900 K": 2.8}, "doping_at_that_power_factor_per_cm3": {"300 K": 1e+21, "600 K": 1e+21, "900 K": 1e+21}, "seebeck_coefficient_at_that_power_factor_microvolt_per_K": {"300 K": -199, "600 K": -209, "900 K": -208}, "gap_of_these_bands_eV": 3.52}, "ground_state": {"method": "r²SCAN", "program": "dft", "energy_above_hull_meV_per_atom": 0, "magnetic_order": "none"}, "notes_on_the_results": {"notes": ["The electrons are so heavy that they may hop rather than move in bands, which the calculation assumes.", "The bands are r²SCAN's, corrected by a fit to HSE06's own levels at 55 k-points. Near the edges the fit misses a point that is left out of it by about 6 meV, on average.", "The bands have a gap of 3.52 eV, against a gap of 2.28 eV in r²SCAN with spin–orbit coupling.", "Within 0.3 eV of their bottom, the conduction bands have minima at Γ (one valley).", "The sums count the calculated bands' states within 1.2 eV of the band edges, with BoltzTraP2's limit on the Fermi function's argument (fd._FD_XMAX) set to 60. For the second set, our script finds the mean squared velocity at each energy in bins of 0.005 meV, on up to eight randomly shifted k-meshes.", "BoltzTraP2 interpolated the bands from 1,220 k-points that symmetry leaves distinct, and misses further points near the edges by about 1 meV. The crystal's lattice planes lie up to 8.7 Å apart, so each k-point near a band edge was put on a line of 16 across the zone, at right angles to those planes. As a check, the sums were repeated with lines of half as many, and with a Fourier series that is smoother from one line to the next, each time with other random shifts. That changes the given tables of Seebeck coefficients and conductivities by 1% or less, with a coefficient's size taken as at least 86 μV/K and at most 500.", "The values without an axis are for grains of all orientations side by side. In so low a symmetry the axes are the conductivity's principal ones, which are found anew at each doping and temperature. It can conduct under 5% as well along the third as it does at best, so the coefficient there is of little use.", "The highest power factor is sought among the dopings of 10¹⁷ to 10²¹ per cm³ that give the coefficient the carriers' own sign, and leave the Fermi level within 0.5 eV of the gap. At 300, 600 and 900 K it is still rising at one of those limits."]}, "run_times": {"this_property": ["r²SCAN+SOC single point with band energies, 4 runs (12 atoms, 60 k-points): from 12 s (bands at 26 k-points) to 29 s (bands at 101 k-points) on 16 vCPUs (AMD EPYC), summing to 74 s.", "Gaussian-process model of a hybrid's correction to the bands, 3 runs: 1 to 2 s each on 4 vCPUs (AMD EPYC), summing to 4 s.", "HSE06+SOC single point with band energies, 2 runs (12 atoms, 24 k-points, light settings): 55 s (bands at 18 k-points) and 67 s (bands at 23 k-points) on 16 vCPUs (AMD EPYC).", "r²SCAN+SOC single point with band energies, 7 runs (12 atoms, 60 k-points): from 21 s (bands at 152 k-points) to 39 s (bands at 153 k-points) on 16 vCPUs (Intel Xeon), summing to 3.3 min.", "BoltzTraP2, band interpolation and Boltzmann transport, 3 runs (12 atoms, 7 bands): from 14 s (612 irreducible k-points) to 36 s (1,220 irreducible k-points) on 4 vCPUs (AMD EPYC), summing to 74 s.", "BoltzTraP2, band interpolation and search for valleys (12 atoms, 7 bands, 159 irreducible k-points): 3 s on 4 vCPUs (AMD EPYC).", "Together these used 1.8 vCPU-hours."]}}